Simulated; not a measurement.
{"formula": "ZrSe2", "space_group": "P-3m1", "property": "the optical frequencies, with the atoms that move in each", "method": {"name": "lattice dynamics at Γ, starting from the crystal as relaxed in PBEsol", "program": "our DFT code", "run_in": "PBEsol", "as_run": ["Our DFT code calculated the vibrations at Γ by perturbation theory in PBEsol, for the relaxed crystal."], "in_general": "The harmonic frequencies at the zone centre of the primitive cell are calculated in the ground state's own method and magnetic order, for a metal or an insulator. They leave out the longitudinal shift, anharmonicity and the rest of the zone, so they can't show that a crystal is stable. Against 15 or more crystals' measurements, r²SCAN's and HSE06's highest frequency was typically 2 or 3% off, more if soft. Our DFT code gives the force constants, or VASP the forces on displaced atoms, from which our own scripts take them. The scripts impose the crystal's symmetry and the acoustic sum rule, and find the modes."}, "notes": ["Our DFT code calculated the vibrations at Γ by perturbation theory in PBEsol, for the relaxed crystal."], "structure": {"cell": {"a": 3.729, "c": 6.139}, "sites": [["Zr", "1a", 0, 0, 0], ["Se", "2d", "1/3", "2/3", 0.2587]], "relaxed_in": "PBEsol", "starting_structure": "a calculated one from the Materials Project"}, "values": {"lowest_optical_vibration_at_Γ_in_cm⁻¹": 109, "highest_vibration_at_Γ_without_the_longitudinal_shift_in_cm⁻¹": 247}, "notes_on_the_results": {"notes": ["Optical vibrations at Γ in cm⁻¹, each with the element that has the largest share of its kinetic energy: 109 (×2, 63% Zr), 144 (×2, 100% Se), 189 (100% Se), 247 (63% Zr). In a polar crystal these are the transverse frequencies.", "Each element's frequency in cm⁻¹, if one of its atoms moved in every primitive cell, all in step, with the other atoms held, as a root mean square over sites and directions: Zr 134 and Se 134. That leaves out the forces between an atom and its own copies, the nearest 3.7 Å away, so an atom that moved alone could be far faster. The root mean square of all the frequencies at Γ, with the three acoustic ones as zero, is 134 cm⁻¹."]}, "run_times": {"this_calculation": ["Our DFT code, PBEsol DFPT Γ-point phonons with their ground state (3 atoms, 3,300 k-points): 68 s on 16 vCPUs (AMD EPYC)."]}}